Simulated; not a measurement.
{"formula": "AlAsBr6", "space_group": "C2/m", "property": "refractive index and optical absorption", "method": {"name": "r²SCAN+rVV10 by independent particles, moved to HSE06's gap, without excitons, local fields, phonons or spin–orbit coupling", "program": "dft", "known_error": "In our tests on three crystals of molecules or rare-gas atoms the refractive index was 6 to 9% too high, partly because their relaxed cells are denser than the measured ones."}, "notes": ["Local fields, which are strong in a molecule or a molecular ion, would lower the index most along its bonds, and can halve the birefringence.", "The onsets rest on HSE06's gap, which is too narrow in such crystals, and leave out excitons, which lower a real edge and so take back much of that error, or reverse it. In our two tests, that gap lay 0.3 and 0.4 eV above the measured edge of absorption.", "Coordinates of k are in the reciprocal axes of the conventional cell.", "The remaining notes are on the crystal's structure and ground state.", "In a crystal of molecules, the gap in r²SCAN+rVV10 was typically 35 to 45% narrower than by G₀W₀ in our tests."], "caution": "Some of these results are doubtful; see the notes after them.", "structure": {"cell": {"a": 14.166, "b": 11.915, "c": 6.631, "beta": 113.87}, "sites": [["Al", "4i", 0.2015, 0, 0.3564], ["As", "4g", 0, 0.2048, 0], ["Br", "4i", 0.1506, 0, 0.9771], ["Br", "4i", 0.3738, 0, 0.5458], ["Br", "8j", 0.1097, 0.3295, 0.9317], ["Br", "8j", 0.1262, 0.1594, 0.4421]], "relaxed_in": "r²SCAN+rVV10", "starting_structure": "a guess, made by putting other elements into another crystal's structure, and relaxing or resizing it with learned potentials"}, "values": {"refractive_index_at_long_wavelengths": 2.01, "electronic_permittivity": 4.05, "refractive_index_at_589_nm": 2.11, "refractive_index_at_589_nm_by_polarisation": {"along b": 2.02, "at 25° from a": 2.1, "at 49° from c": 2.19}, "birefringence_at_long_wavelengths": 0.121, "birefringence_at_589_nm": 0.17, "abbe_number": 14, "onset_of_direct_absorption_at_1_per_μm_eV": 3.45, "onset_above_band_gap_eV": 0.03, "onset_of_direct_absorption_at_10_per_μm_eV": 3.65, "direct_absorption_at_589_nm_per_μm": 0, "efficiency_of_an_ideal_solar_cell_0.5_μm_thick_by_direct_absorption_percent": 1.5}, "ground_state": {"method": "r²SCAN+rVV10", "program": "dft", "energy_above_hull_meV_per_atom": 3, "magnetic_order": "none"}, "notes_on_the_results": {"notes": ["Every transition is moved up by 0.63 eV, which makes the least direct gap 3.42 eV, as in HSE06. That is also its band gap.", "The transition across r²SCAN+rVV10's least direct gap, at the zone-boundary point k = (1, 0, −0.5), is weak: its Kane energy 2|p|²/m is 0.58 eV, as a mean over polarisations. The first transition at that point whose mean Kane energy is 1 eV or more lies 1.26 eV higher.", "Some polarisation reaches 1 per μm at 3.42 eV, and at 3.66 eV all of them do, a spread of 0.24 eV. The first polarisation lies at 56° from a and the last at 26° from a, 82° apart.", "Up to 10 eV, the mean ε₂, smoothed by 0.1 eV, has peaks of 3.2 at 4.1 eV, 4.6 at 4.9 eV and 5.6 at 8.8 eV.", "Spin–orbit coupling, which is left out, narrows the band gap by 0.06 eV, and may move the onsets by as much.", "The remaining notes are on the crystal's structure and ground state.", "Learned potentials relaxed some other structures of this formula and put them higher, and DFT didn't calculate them, so one may still be lower."]}, "run_times": {"this_property": ["HSE06 single point with band energies (16 atoms, 24 k-points, bands at 4 k-points): 26 s on 32 vCPUs (Intel Xeon).", "r²SCAN+rVV10 single point with independent-particle optics (16 atoms, 36 k-points, 149 bands, k·p interpolation between the k-points): 2.1 min on 4 vCPUs (Intel Xeon).", "r²SCAN+rVV10 single point with independent-particle optics (16 atoms, 36 k-points, 1 k-point for the optics, 37 empty bands): 59 s on 4 vCPUs (Intel Xeon).", "Together these used 26 vCPU-minutes."]}}